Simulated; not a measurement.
{"formula": "PbSbF7", "space_group": "P-1", "property": "Seebeck coefficient against doping and temperature", "of": {"carriers": "electrons"}, "method": {"name": "Boltzmann equation at a constant relaxation time, on r²SCAN's bands with spin–orbit coupling and without rVV10", "program": "The DFT code and BoltzTraP2 26.3.1", "known_error": "In our only tests with gaps over 1 eV in r²SCAN, on three oxides and TiCoSb, whose gaps reach 2.2 eV, it fell short of all 14 measured coefficients, typically by a third."}, "notes": ["BoltzTraP2 interpolated the bands from 245 k-points that symmetry leaves distinct, and misses further points near the edges by about 1 meV.", "Each mass is that of one parabolic band with as many electrons and the same conductivity or Seebeck coefficient.", "The values without an axis are for grains of all orientations side by side. In so low a symmetry the axes are the conductivity's principal ones, which are found anew at each doping and temperature.", "While one sign of carrier conducts, the coefficient depends on how the relaxation time changes with energy, and not on its length. The second set of values has scattering in proportion to the density of states, which in doped crystals missed measurements by more, nearly always falling short, and sometimes had the wrong sign.", "The highest power factor is sought among the dopings of 10¹⁷ to 10²¹ per cm³ that give the coefficient the carriers' own sign, and leave the Fermi level within 0.5 eV of the gap.", "Doping only moves the Fermi level in the static crystal's bands, which is crude at 10²¹ per cm³. Phonon drag and polarons are left out, and whether the crystal can be so doped or so heated isn't calculated.", "The remaining notes are on the crystal's structure and ground state.", "Without spin–orbit coupling, the gap in r²SCAN+rVV10 of a halide of Tl or Pb is typically about 10% too narrow."], "structure": {"cell": {"a": 4.682, "b": 7.351, "c": 7.562, "alpha": 106.57, "beta": 102.34, "gamma": 90.37}, "sites": [["Pb", "2i", 0.1668, 0.3529, 0.295], ["Sb", "2i", 0.352, 0.1832, 0.7824], ["F", "2i", 0.049, 0.0551, 0.8398], ["F", "2i", 0.1124, 0.1857, 0.5456], ["F", "2i", 0.2093, 0.4188, 0.8987], ["F", "2i", 0.2809, 0.5641, 0.5916], ["F", "2i", 0.3458, 0.6858, 0.2743], ["F", "2i", 0.4126, 0.8016, 0.976], ["F", "2i", 0.4838, 0.9458, 0.6688]], "relaxed_in": "r²SCAN+rVV10", "starting_structure": "a calculated one from the Materials Project"}, "values": {"net_doping_per_cm3": [1e+18, 1e+19, 1e+20, 1e+21], "seebeck_coefficient_microvolt_per_K": {"300 K": [-529, -333, -156, -38], "600 K": [-625, -428, -236, -71], "900 K": [-672, -474, -278, -96]}, "seebeck_coefficient_with_scattering_by_density_of_states_microvolt_per_K": {"300 K": [-467, -272, -103, -30], "600 K": [-568, -371, -186, -53], "900 K": [-625, -427, -235, -69]}, "seebeck_coefficient_by_axis_microvolt_per_K": {"best conducting": {"300 K": [-534, -338, -161, -40], "600 K": [-632, -434, -242, -74], "900 K": [-678, -480, -284, -98]}, "second": {"300 K": [-532, -336, -159, -37], "600 K": [-628, -430, -238, -69], "900 K": [-673, -475, -279, -94]}, "third": {"300 K": [-502, -306, -121, -20], "600 K": [-578, -380, -187, -51], "900 K": [-628, -430, -236, -88]}}, "conductivity_over_relaxation_time_1e18_per_ohm_m_s": {"300 K": [0.024, 0.24, 2.3, 19], "600 K": [0.022, 0.22, 2.2, 19], "900 K": [0.021, 0.21, 2.0, 17]}, "conductivity_over_relaxation_time_by_axis_1e18_per_ohm_m_s": {"best conducting": {"300 K": [0.04, 0.4, 3.9, 36], "600 K": [0.038, 0.38, 3.8, 35], "900 K": [0.037, 0.37, 3.6, 33]}, "second": {"300 K": [0.023, 0.22, 2.2, 19], "600 K": [0.021, 0.21, 2.1, 18], "900 K": [0.02, 0.2, 2.0, 17]}, "third": {"300 K": [0.01, 0.1, 0.85, 2.9], "600 K": [0.0069, 0.069, 0.61, 2.9], "900 K": [0.0051, 0.051, 0.47, 2.8]}}, "fermi_level_above_the_conduction_band_bottom_eV": {"300 K": [-0.09, -0.03, 0.05, 0.24], "600 K": [-0.25, -0.12, 0.01, 0.23], "900 K": [-0.42, -0.24, -0.05, 0.22]}, "conductivity_mass_in_electron_masses": {"300 K": [1.2, 1.2, 1.2, 1.4], "600 K": [1.3, 1.3, 1.3, 1.5], "900 K": [1.4, 1.4, 1.4, 1.6]}, "seebeck_mass_in_electron_masses": {"300 K": [1.3, 1.3, 1.4, 1.3], "600 K": [1.4, 1.4, 1.4, 1.2], "900 K": [1.3, 1.3, 1.3, 1.1]}, "highest_power_factor_over_relaxation_time_1e10_W_per_m_K2_s": {"300 K": 5.9, "600 K": 15, "900 K": 21}, "doping_at_that_power_factor_per_cm3": {"300 K": 2e+20, "600 K": 3e+20, "900 K": 4e+20}, "seebeck_coefficient_at_that_power_factor_microvolt_per_K": {"300 K": -115, "600 K": -154, "900 K": -169}, "gap_of_these_bands_eV": 4.55}, "ground_state": {"method": "r²SCAN+rVV10", "program": "dft", "energy_above_hull_meV_per_atom": 0, "magnetic_order": "none"}, "notes_on_the_results": {"notes": ["The bands have a gap of 4.55 eV, against a gap of 4.61 eV without spin–orbit coupling.", "Within 0.3 eV of their bottom, the conduction bands have minima at the zone-boundary point k = (0, 0.5, −0.5) (one valley). Here k is in the reciprocal axes of the conventional cell. Valleys with a barrier of under 15 meV between them count as one."]}, "run_times": {"this_property": ["r²SCAN single point, 2 runs (18 atoms): 12 s (45 k-points) and 45 s (160 k-points) on 4 vCPUs (Intel Xeon).", "r²SCAN single point with band energies, 3 runs (18 atoms, 45 k-points): from 14 s (bands at 15 k-points) to 33 s (bands at 153 k-points) on 4 vCPUs (Intel Xeon), summing to 72 s.", "r²SCAN+SOC single point with band energies, 2 runs (18 atoms, 45 k-points): 40 s (bands at 82 k-points) and 67 s (bands at 199 k-points) on 16 vCPUs (AMD EPYC).", "BoltzTraP2, band interpolation and Boltzmann transport (18 atoms, 6 bands, 245 irreducible k-points): 3 s on 4 vCPUs (Intel Xeon).", "BoltzTraP2, band interpolation and search for valleys (18 atoms, 6 bands, 245 irreducible k-points): 2 s on 4 vCPUs (Intel Xeon).", "Together these used 37 vCPU-minutes."]}}